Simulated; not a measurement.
{"formula": "TiPt12Zn3", "space_group": "P4/mmm", "property": "plasma frequency and Fermi velocity", "method": {"name": "r²SCAN", "program": "The DFT code and BoltzTraP2 26.3.1", "known_error": "In our tests on 28 metals, its plasma frequencies missed the measured ones by 13% in the median and were mostly too high, most of all in the magnets Fe and FeSn, at 1.7 and 2.6 times the measured."}, "notes": ["BoltzTraP2 interpolated the bands from 598 irreducible k-points. The sums over the Fermi surface are at 300 K, without spin–orbit coupling. The plasma frequency is Drude's, unscreened. All electrons are taken to have one mean free path λ, which isn't calculated. Correlations that make electrons heavier are left out."], "values": {"plasma_frequency_eV": 4.46, "rms_fermi_velocity_1e5_m_per_s": 3.84, "resistivity_times_mean_free_path_1e-16_ohm_m2": 10.4, "lowest_plasma_frequency_eV": 3.46, "highest_plasma_frequency_eV": 4.88, "resistivity_times_mean_free_path_along_best_axis_1e-16_ohm_m2": 8.82, "resistivity_times_mean_free_path_along_worst_axis_1e-16_ohm_m2": 16.3}, "structure": {"cell": {"a": 3.903, "c": 15.575}, "sites": [["Ti", "1a", 0, 0, 0], ["Pt", "1c", 0.5, 0.5, 0], ["Pt", "1d", 0.5, 0.5, 0.5], ["Pt", "2h", 0.5, 0.5, 0.2495], ["Pt", "4i", 0, 0.5, 0.1235], ["Pt", "4i", 0, 0.5, 0.3751], ["Zn", "1b", 0, 0, 0.5], ["Zn", "2g", 0, 0, 0.2526]], "relaxed_in": "r²SCAN", "starting_structure": "a calculated one from the Alexandria database"}, "ground_state": {"method": "r²SCAN", "program": "dft", "energy_above_hull_meV_per_atom": 2, "magnetic_order": "none"}, "notes_on_the_results": {"notes": ["The plasma frequency is 4.88 eV in the ab plane and 3.46 along c, with a root mean square of 4.46. On their own k-mesh, these sums have 0.77 states per eV and atom at the Fermi level.", "The resistivity times λ is 8.82 × 10⁻¹⁶ Ω m² in the ab plane and 16.3 along c, with a harmonic mean of 10.4."]}, "run_times": {"this_property": ["r²SCAN single point with band energies, 7 runs (16 atoms, 196 k-points): from 9 s (bands at 44 k-points) to 51 s (bands at 320 k-points) on 16 vCPUs, summing to 3.2 min.", "BoltzTraP2, band interpolation and Boltzmann transport, 4 runs (16 atoms, 14 bands): from 4 s (44 irreducible k-points) to 9 s (598 irreducible k-points) on 4 vCPUs (AMD EPYC), summing to 23 s.", "Together these used 53 vCPU-minutes."]}}